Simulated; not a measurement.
{"formula": "Au2Sn", "space_group": "I4/mmm", "property": "band gap", "method": {"name": "HSE06, without phonons or spin–orbit coupling", "program": "dft", "known_error": "In our tests HSE06 closed several narrow gaps, of up to 0.3 eV, and an optical one of 0.75 eV. A zero can also be false where the real crystal has a lower symmetry."}, "structure": {"cell": {"a": 3.805, "c": 8.333}, "sites": [["Au", "4e", 0, 0, 0.3325], ["Sn", "2a", 0, 0, 0]], "relaxed_in": "r²SCAN", "starting_structure": "a calculated one from the Alexandria database"}, "values": {"band_gap_eV": 0.0, "band_gap_with_spin_orbit_eV": null}, "ground_state": {"method": "r²SCAN", "program": "dft", "energy_above_hull_meV_per_atom": 46, "band_gap_eV": 0.0, "band_gap_with_spin_orbit_eV": 0.0, "magnetic_order": "none"}, "notes_on_the_results": {"notes": ["HSE06 with spin–orbit coupling wasn't run, since so plain a metal would have no gap with it either.", "The remaining notes are on the crystal's structure and ground state.", "Another structure of this formula, one from Alexandria in space group Pnma, lies 26 meV per atom below the crystal."]}, "run_times": {"this_property": ["HSE06 single point with band energies (3 atoms, 245 k-points, bands at 6 k-points): 11 s on 16 vCPUs (AMD EPYC)."]}}